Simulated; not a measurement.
{"series": "β-hydride elimination, as the crystal changes (reaction: AsHC(CH₃)₃* → AsH* + H* + CH₂C(CH₃)₂(g); face: (110); cover of the other sites: none; site: two bonded surface atoms; other atom's group: H)", "what_changes": "the crystal", "about": "These values are gathered from the members' own records, and the series may have further members that aren't given here. A pair of members is compared in the methods that have both. The methods disagree on it if two put it in opposite orders, each by more than any stated margin, and it's otherwise too close to tell if one is within that margin. Signs are counted likewise. A percentage is null where the mean size is within the margin. Agreement between methods doesn't show that they're right.", "quantities": [{"quantity": "the barrier from the lowest earlier minimum on the surface to the saddle, in eV"}, {"quantity": "the largest rise on the whole way from the reactants to the products, any desorption included, in eV"}, {"quantity": "the reaction energy, in eV", "methods_and_checks": ["Plane-wave PAW DFT on slabs in the DFT code, with no zero-point terms. A learned potential proposed the structures, r²SCAN+rVV10 converged them, and any other method is a single point on those. Too few measurements were found to check this sort of step. Against 2 barriers to ethylene's leaving from ethyl groups on Si(001), with and without Ge, with zero-point terms added and the lowest of our mechanisms for each, r²SCAN+rVV10 was off by 0.06 eV on average (3% of their mean size), and too high in 1. On the same structures the error was 0.17 eV (9%) in HSE06-D3(BJ), 0.16 eV (8%) in rev-vdW-DF2, 0.59 eV (31%) in RPBE. Both references rest on desorption peaks with an assumed prefactor, and are uncertain by about 15%. RPBE has no dispersion term, so can put a state that dispersion binds, as it does a large adsorbed molecule, far too high. The methods' agreement is therefore also counted without it."], "members": [{"member": "GaP, at two bonded surface atoms (Ga–AsHC(CH₃)₃ and P–H)", "note": "Its own record lists a doubt.", "r²SCAN+rVV10": 1.0, "HSE06-D3(BJ)": 1.08, "rev-vdW-DF2": 0.89, "RPBE": 0.39}, {"member": "GaSb, at two bonded surface atoms (Ga–AsHC(CH₃)₃ and Sb–H)", "r²SCAN+rVV10": 1.26, "HSE06-D3(BJ)": 1.37, "rev-vdW-DF2": 1.12, "RPBE": 0.55, "ωB97M-V": 1.39}, {"member": "InP, at two bonded surface atoms (In–AsHC(CH₃)₃ and P–H)", "note": "Its own record lists a doubt.", "r²SCAN+rVV10": 1.26, "HSE06-D3(BJ)": 1.36, "rev-vdW-DF2": 1.14, "RPBE": 0.62}], "agreement": {"margin": 0.03, "all methods but RPBE": {"on_each_member's_sign": {"agree": 3, "disagree": 0}, "on_each_pair's_order": {"agree": 2, "disagree": 0, "too_close_to_tell": 1}}, "all methods": {"on_each_member's_sign": {"agree": 3, "disagree": 0}, "on_each_pair's_order": {"agree": 2, "disagree": 0, "too_close_to_tell": 1}}, "HSE06-D3(BJ) against r²SCAN+rVV10": {"on_each_member's_sign": {"agree": 3, "disagree": 0}, "on_each_pair's_order": {"agree": 2, "disagree": 0, "too_close_to_tell": 1}, "mean_difference": 0.0967, "mean_absolute_difference_as_percent_of_the_mean_size": 8.2, "mean_absolute_difference_in_changes_between_members_as_percent_of_their_mean_size": 11.5}, "rev-vdW-DF2 against r²SCAN+rVV10": {"on_each_member's_sign": {"agree": 3, "disagree": 0}, "on_each_pair's_order": {"agree": 2, "disagree": 0, "too_close_to_tell": 1}, "mean_difference": -0.123, "mean_absolute_difference_as_percent_of_the_mean_size": 10.5, "mean_absolute_difference_in_changes_between_members_as_percent_of_their_mean_size": 11.5}, "RPBE against r²SCAN+rVV10": {"on_each_member's_sign": {"agree": 3, "disagree": 0}, "on_each_pair's_order": {"agree": 2, "disagree": 0, "too_close_to_tell": 1}, "mean_difference": -0.653, "mean_absolute_difference_as_percent_of_the_mean_size": 55.7, "mean_absolute_difference_in_changes_between_members_as_percent_of_their_mean_size": 38.5}}}]}